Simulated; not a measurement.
{"formula": "PbO", "space_group": "Pbcm", "property": "a calculation that gave no result", "of": {"calculation": "a search for hops in a learned potential", "settings": {"ion": "Pb", "by": "vacancy"}}, "method": {"name": "a search for hops in a learned potential, for the crystal as relaxed in r²SCAN+rVV10", "program": "UPET 0.3.1, and the DFT code"}, "notes": ["The remaining notes are on the crystal's structure and ground state.", "The gap in r²SCAN+rVV10 is typically 20 to 30% too narrow, by our tests.", "With spin–orbit coupling a gap in r²SCAN+rVV10 is usually too narrow, so it needn't be nearer the real one than the gap without."], "structure": {"cell": {"a": 5.93, "b": 5.509, "c": 4.706}, "sites": [["Pb", "4d", 0.2298, 0.0109, 0.25], ["O", "4d", 0.1329, 0.407, 0.25]], "relaxed_in": "r²SCAN+rVV10", "starting_structure": "a measured one from the Crystallography Open Database"}, "ground_state": {"method": "r²SCAN+rVV10", "program": "dft", "energy_above_hull_meV_per_atom": 0, "magnetic_order": "none"}, "notes_on_the_results": {"notes": ["No barrier is given for Pb by vacancies in all three directions, since the search in the learned potential failed to reach the saddle of a hop that may decide the barrier, and a second search, in PET-OMat, gave no sound path either. So DFT had no sound path to calculate. The search ran in the learned potential PET-MAD, in a supercell of 64 atoms that repeats every 11.1 Å, with the crystal's lattice held. The vacancy and its saddles were then relaxed again in a cell of 256 atoms (18.7 Å), whose energies are given. The potential has no notion of charge. Energies are counted from the vacancy's lowest form. The lowest hops are one of 3.72 Å along ⟨011⟩, with its saddle at 0.49 eV; one of 3.53 Å along ⟨011⟩, at 1.26 eV; one of 3.60 Å, at 1.90 eV (1.36 in the smaller cell); one of 3.87 Å along ⟨110⟩, at 2.02 eV; one of 3.98 Å along ⟨101⟩, at 2.40 eV. Of 8 candidate hops, 6 were followed to a saddle. As the potential relaxes them, without DFT, the hops that it followed to a saddle cross the crystal in all three directions at 2.40 eV, which is at best an upper limit. That figure doesn't count as a value. Halfway along, and roughly relaxed by the potential in the smaller cell, one hop whose saddle wasn't reached lies at 2.26 eV. The search broke down there, so that is no result. Its band had its highest image at 2.44 eV when given up, which is no result either. The search was then repeated with PET-OMat as the potential. As the potential relaxes them, without DFT, the hops that it followed to a saddle cross the crystal in all three directions at 1.22 eV, which fails a check and may be far off. That figure doesn't count as a value. Halfway along, and roughly relaxed by the potential in the smaller cell, one hop whose saddle wasn't reached lies at 1.90 eV. The search broke down there, so that is no result. Its band had its highest image at 1.88 eV when given up, which is no result either. Every barrier, place, length and energy here, but the perfect crystal's, comes from structures that the learned potential relaxed and DFT didn't. Fixed settings of the search for hops, unless a run says otherwise: BFGS relaxes the defect's forms to 0.015 eV/Å or for 150 steps, whichever comes first. Each hop is first relaxed halfway along, in up to 5 of the roomiest ways past the atoms in between. Only hops that may bear on a barrier, and a few more, get a band, by one of those ways. Another way gets one only if its middle lies below that band's top, so a lower way can be missed. A band starts with 5 to 9 images between its ends, and has springs of 1 eV/Å² and the improved tangent. FIRE moves it to 0.3 eV/Å or for 25 steps, and then, with its top image climbing and looser limits for the others, to 0.04 eV/Å or for 80 steps. A band that passes a resting place is split there. A top image that hasn't settled is then moved on its own, by BFGS. A hop is given up if its ends relax to other places, if over 0.12 eV/Å is left on its top image, or if an atom jumps over 2.2 Å between images. In a larger cell BFGS relaxes each form and saddle to 0.01 eV/Å or for 110 steps, with a saddle kept from moving along its band. Any band still running 120 minutes into the search is stopped, and so is any relaxation at 180 minutes. In the supercell the potential has 0.52 eV for the saddle that limits its own easiest path, and on the same structures, with no atom moved, a second potential, PET-OMat, has 0.51 eV."]}, "run_times": {"this_calculation": ["The learned potential PET-MAD, relaxations and nudged elastic bands for a vacancy's hops, then single points of the smaller cell in PET-OMat (63 atoms, at least 6 paths, minima and saddles relaxed again with 255 atoms): 15 min on 16 vCPUs (AMD EPYC).", "The learned potential PET-OMat, relaxations and nudged elastic bands for a vacancy's hops, then single points of the smaller cell in PET-MAD (63 atoms, at least 5 paths, minima and saddles relaxed again with 255 atoms): 5.1 min on 16 vCPUs (AMD EPYC).", "Together these used 5.4 vCPU-hours."]}}